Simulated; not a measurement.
{"material": "CsNa2", "space_group": "P6_3/mmc (194)", "method": "Plane-wave PAW DFT in our DFT code, on a perfect, fully ordered crystal, which may really be disordered, or stable only at another pressure or temperature. The main method, r²SCAN, relaxed it at 0 K within its space group, and searched its primitive cell for a lower electronic or magnetic state. Its Fermi surface is in r²SCAN, PBEsol, LAK (the meta-GGA of Lebeda, Aschebrock and Kümmel), HSE06 and r²SCAN with spin–orbit coupling, all from that structure and any moments, with no further search. Spin–orbit coupling is left out unless it's named. The interpolated bands were cut into sheets at a row of energies, for a thermal mean at 295 K, and Chambers's formula was summed over the electrons' semiclassical orbits on them, without magnetic breakdown. Except in any section on phonons, the scattering isn't calculated. Every state is assumed to have either the same mean free path λ or the same relaxation time, whose size then cancels from the weak-field Hall coefficient. In r²SCAN with spin–orbit coupling the sheets are the program's coarser ones, since the run with the usual ones failed. The Hall tensors for assumed scattering in r²SCAN with spin–orbit coupling, at 295 K, and any bands' parts of them, come instead from further runs, in which our own code summed the weak-field limit of Chambers's formula over the sheets' triangles, with no orbits. Those sheets were cut at the usual accuracy, though in r²SCAN with spin–orbit coupling without the program's optional refinement.", "definitions": "The Hall tensor R is that of E = (R B) × J, and is negative for electrons. Its mean is a third of its trace. The Hall density is 1/|eR|, from that mean, and counts the carriers only for a single round pocket. ρλ is the resistivity times an equal path, and its mean is that of the mean conductivity. The Hall mobility is the size of the mean R over the mean resistivity, so in an anisotropic metal it mixes directions. It's left out where the anisotropy is extreme, or puts it above the mobility for every choice of axes. The ballistic conductance is per area of the named plane. x lies along a, y in the plane of a and b, and z at right angles to both.", "tests": "Our tests, as shares of a Hall tensor's largest component (or of 0.5e-10 m³/C, if that is more), for assumed scattering: in the main method, finer meshes and sheets moved about 4,000 metals' tensors at 0 K by a median 0.3%, about one in 100 by over 10%, and the worst by 56%. Our own sum over the triangles stands in for the orbits where the usual sheets failed, where ρλ differs over tenfold between directions, or where the tensors at 0 and 295 K lie very far apart. In PBEsol, VASP with BoltzTraP2 repeated 131 cells of up to 8 atoms within a median 2.5% for equal paths and 5% for equal times, though a tenth were over about 20% off, and the worst 73%. The finer settings moved the mean transverse magnetoresistance at 100 T nm by a median 0.3% of itself and up to 20%, where it's over 0.001%. HSE06's k-mesh is twice as coarse as the others', and neither it nor the phonons' meshes were tested.", "lab_check": "Our Hall coefficients missed their lab check, which was fixed beforehand for equal paths. In 15 nonmagnetic compounds at room temperature, two of them silicides and none an aluminide, the main method's differed from the measured ones by a median 59%, with one sign wrong, and 5 of 14 elements' signs were wrong too. For equal times the compounds' differed by 57%, with no sign wrong. With the phonons' own scattering they differed by 39%, with no sign wrong, in the 14 that gave a value. Most of the measurements are of films or were read off figures, and three doubtful ones were left out. Other studies of three of our worst misses, which we looked for only afterwards, differ from those used by up to tenfold and lie nearer to ours, so these figures may overstate our errors up to twofold.", "series": ["Crystals in P6_3/mmc with 2+6 Na and 4 X in the primitive cell: Hall coefficients"], "doubts": ["Some of these results are doubtful; see the notes after them."], "with_the_phonons'_scattering": "Its phonons weren't calculated, so its stability is unchecked too.", "Hall_coefficient_at_295_K_for_assumed_scattering_1e-10_m3_C": {"r²SCAN": {"equal_mean_free_paths": {"field along a": -9.59, "field along c": -0.012, "mean": -6.4}, "equal_relaxation_times": {"field along a": -7.94, "field along c": 1.67, "mean": -4.74}}, "PBEsol": {"equal_mean_free_paths": {"field along a": -11.6, "field along c": -0.22, "mean": -7.8}, "equal_relaxation_times": {"field along a": -10.1, "field along c": 1.82, "mean": -6.1}}, "LAK": {"equal_mean_free_paths": {"field along a": -9.06, "field along c": 0.09, "mean": -6.01}, "equal_relaxation_times": {"field along a": -7.7, "field along c": 1.85, "mean": -4.52}}, "HSE06": {"equal_mean_free_paths": {"field along a": -10.8, "field along c": -0.254, "mean": -7.28}, "equal_relaxation_times": {"field along a": -9.11, "field along c": 0.966, "mean": -5.75}}, "r²SCAN with spin–orbit coupling": {"equal_mean_free_paths": {"field along a": -8.38, "field along c": 0.342, "mean": -5.47}, "equal_relaxation_times": {"field along a": -6.88, "field along c": 2.02, "mean": -3.91}}}, "its_mean_for_equal_paths": {"sign": "All 5 methods with a value have it negative, though they share that assumption.", "range_across_methods_1e-10_m3_C": 2.33, "as_percent_of_their_mean_size": 35.0}, "from_that_mean": {"r²SCAN": {"sign": "as of electrons", "Hall_density_1e22_per_cm3": 0.976, "Hall_density_per_atom": 0.571, "Hall_mobility_for_each_nm_of_path_cm2_V_s": 1.77}, "PBEsol": {"sign": "as of electrons", "Hall_density_1e22_per_cm3": 0.8, "Hall_density_per_atom": 0.468, "Hall_mobility_for_each_nm_of_path_cm2_V_s": 2.2}, "LAK": {"sign": "as of electrons", "Hall_density_1e22_per_cm3": 1.04, "Hall_density_per_atom": 0.607, "Hall_mobility_for_each_nm_of_path_cm2_V_s": 1.62}, "HSE06": {"sign": "as of electrons", "Hall_density_1e22_per_cm3": 0.857, "Hall_density_per_atom": 0.502, "Hall_mobility_for_each_nm_of_path_cm2_V_s": 2.03}, "r²SCAN with spin–orbit coupling": {"sign": "as of electrons", "Hall_density_1e22_per_cm3": 1.14, "Hall_density_per_atom": 0.668, "Hall_mobility_for_each_nm_of_path_cm2_V_s": 1.49}}, "by_band_in_r²SCAN_for_equal_paths": {"about": "The bands near the Fermi level, upwards in energy, but for those with next to no part. Two that a screw axis sticks together on a face of the zone count as one.", "bands": [{"percent_of_the_conductivity": 2.9, "part_of_the_mean_Hall_coefficient_1e-10_m3_C": 1.73}, {"percent_of_the_conductivity": 44.2, "part_of_the_mean_Hall_coefficient_1e-10_m3_C": 7.38}, {"percent_of_the_conductivity": 52.9, "part_of_the_mean_Hall_coefficient_1e-10_m3_C": -15.5}]}, "magnetoresistance": {"about": "The rise of the resistivity in a field, in % and to no finer than 0.001, for equal paths. It depends only on the field times the path. A mean is over fields and currents along x, y and z. These values have no lab check.", "transverse_mean": {"r²SCAN": {"100 T nm": 3.0, "1000 T nm": 70.0}, "PBEsol": {"100 T nm": 3.2, "1000 T nm": 75.0}, "LAK": {"100 T nm": 2.8, "1000 T nm": 67.0}, "HSE06": {"100 T nm": 3.2, "1000 T nm": 73.0}, "r²SCAN with spin–orbit coupling": {"100 T nm": 4.9, "1000 T nm": 96.0}}, "longitudinal_mean": {"r²SCAN": {"100 T nm": 0.82, "1000 T nm": 10.0}, "PBEsol": {"100 T nm": 0.99, "1000 T nm": 12.0}, "LAK": {"100 T nm": 0.72, "1000 T nm": 9.4}, "HSE06": {"100 T nm": 0.92, "1000 T nm": 11.0}, "r²SCAN with spin–orbit coupling": {"100 T nm": 0.74, "1000 T nm": 8.3}}, "in_r²SCAN_at_100_T_nm": {"field along x": {"current along x": 0.86, "current along y": 2.4, "current along z": 4.0}, "field along y": {"current along x": 2.3, "current along y": 0.98, "current along z": 4.1}, "field along z": {"current along x": 2.7, "current along y": 2.7, "current along z": 0.61}}}, "Fermi_surface": {"r²SCAN": {"rho_lambda_1e-16_ohm_m2": {"along a": 34.3, "along c": 40.6, "mean": 36.2}, "mean_speed_1e5_m_s": 5.62, "ballistic_conductance_1e15_S_m2": {"(0001)": 0.17, "(10-10)": 0.202, "(11-20)": 0.202, "(10-11)": 0.216}}, "PBEsol": {"rho_lambda_1e-16_ohm_m2": {"along a": 34.3, "along c": 38.1, "mean": 35.5}, "mean_speed_1e5_m_s": 5.28, "ballistic_conductance_1e15_S_m2": {"(0001)": 0.182, "(10-10)": 0.204, "(11-20)": 0.205, "(10-11)": 0.219}}, "LAK": {"rho_lambda_1e-16_ohm_m2": {"along a": 35.2, "along c": 41.7, "mean": 37.2}, "mean_speed_1e5_m_s": 5.73, "ballistic_conductance_1e15_S_m2": {"(0001)": 0.166, "(10-10)": 0.196, "(11-20)": 0.196, "(10-11)": 0.211}}, "HSE06": {"rho_lambda_1e-16_ohm_m2": {"along a": 34.3, "along c": 39.6, "mean": 35.9}, "mean_speed_1e5_m_s": 6.12, "ballistic_conductance_1e15_S_m2": {"(0001)": 0.175, "(10-10)": 0.202, "(11-20)": 0.203, "(10-11)": 0.217}}, "r²SCAN with spin–orbit coupling": {"rho_lambda_1e-16_ohm_m2": {"along a": 34.4, "along c": 42.9, "mean": 36.8}, "mean_speed_1e5_m_s": 5.54, "ballistic_conductance_1e15_S_m2": {"(0001)": 0.163, "(10-10)": 0.201, "(11-20)": 0.201, "(10-11)": 0.213}}}, "at_0_K": {"Hall_coefficient_1e-10_m3_C": {"r²SCAN": {"equal_mean_free_paths": {"field along a": -10.4, "field along c": 0.558, "mean": -6.75}, "equal_relaxation_times": {"field along a": -8.34, "field along c": 1.99, "mean": -4.89}}}, "largest_change_of_a_component_with_finer_meshes_and_sheets_in_r²SCAN": {"equal_mean_free_paths": {"1e-10_m3_C": 0.02, "percent_of_the_largest_component": 0.2}, "equal_relaxation_times": {"1e-10_m3_C": 0.02, "percent_of_the_largest_component": 0.2}}}, "copper_calculated_likewise": {"Hall_coefficient_at_295_K_1e-10_m3_C": {"with_the_phonons'_scattering": {"r²SCAN": -0.399, "PBEsol": -0.389, "RPBE": -0.477}, "equal_mean_free_paths": {"r²SCAN": -0.357, "PBEsol": -0.358, "LAK": -0.35, "HSE06": -0.375}, "equal_relaxation_times": {"r²SCAN": -0.452, "PBEsol": -0.453, "LAK": -0.444, "HSE06": -0.472}}, "transverse_magnetoresistance_at_100_T_nm_percent": {"r²SCAN": 0.027, "PBEsol": 0.027, "LAK": 0.027, "HSE06": 0.028}}, "structure_in_r²SCAN": {"conventional_cell": {"lengths_A": [7.875, 7.875, 13.0748], "angles_deg": [90.0, 90.0, 120.0]}, "primitive_vectors_A": [[7.875, 0.0, 0.0], [-3.9375, 6.82, 0.0], [0.0, 0.0, 13.0748]], "fractional_sites": [["Cs", 0.3333, 0.6667, 0.0611], ["Cs", 0.6667, 0.3333, 0.5611], ["Cs", 0.6667, 0.3333, 0.9389], ["Cs", 0.3333, 0.6667, 0.4389], ["Na", 0.0, 0.0, 0.0], ["Na", 0.0, 0.0, 0.5], ["Na", 0.8366, 0.6731, 0.25], ["Na", 0.3269, 0.1634, 0.25], ["Na", 0.8366, 0.1634, 0.25], ["Na", 0.1634, 0.3269, 0.75], ["Na", 0.6731, 0.8366, 0.75], ["Na", 0.1634, 0.8366, 0.75]]}, "notes_on_the_results": {"doubts": ["In r²SCAN the search found a spin-polarised state 1 meV an atom lower, with next to no net moment on any atom. It wasn't taken, so the values are those of the state without spin. r²SCAN tends to overstate metals' magnetism, so the real crystal may have no such state.", "In HSE06 the program warned of a possible lower state, with a gap or unpaired spins, though true metals can get that warning too. None was searched for."]}, "run_times": ["relaxation of the crystal in our DFT code, with no result as it passed its time limit: 14,404 s on 32 vCPUs (Intel Xeon).", "r²SCAN relaxation of the crystal, with a search for lower electronic states, in our DFT code (12 atoms): 6,663 s on 60 vCPUs (Intel Xeon).", "r²SCAN Fermi sheets at 295 K, with their orbits in a magnetic field, in our DFT code (12 atoms): 426 s on 16 vCPUs (Intel Xeon).", "r²SCAN Fermi sheets at 0 K, with their orbits in a magnetic field, in our DFT code, 2 runs (12 atoms): 76 to 125 s each on 16 vCPUs (Intel Xeon).", "PBEsol Fermi sheets at 295 K, with their orbits in a magnetic field, in our DFT code (12 atoms): 347 s on 16 vCPUs (Intel Xeon).", "LAK Fermi sheets at 295 K, with their orbits in a magnetic field, in our DFT code (12 atoms): 304 s on 16 vCPUs (Intel Xeon).", "HSE06 Fermi sheets at 295 K, with their orbits in a magnetic field, in our DFT code (12 atoms): 334 s on 16 vCPUs (Intel Xeon).", "r²SCAN with spin–orbit coupling Fermi sheets at 295 K, with their orbits in a magnetic field, in our DFT code, in which at least one calculation stopped for want of memory: 299 s on 16 vCPUs (Intel Xeon).", "r²SCAN with spin–orbit coupling Fermi sheets at 295 K, with their orbits in a magnetic field, in our DFT code (12 atoms): 239 s on 16 vCPUs (Intel Xeon).", "r²SCAN with spin–orbit coupling Fermi sheets at 295 K, for the sum over their triangles, in our DFT code (12 atoms): 107 s on 16 vCPUs (AMD EPYC)."]}